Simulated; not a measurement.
{"formula": "RbHoS2", "space_group": "R-3m", "property": "electronic permittivity and Born charges", "method": {"name": "HSE06 perturbation theory, with the ions held, on the structure from r²SCAN+rVV10", "program": "our DFT code", "known_error": "In our tests of HSE06 on 19 crystals without moments, the electronic permittivity was typically 2% from the measured one, and at worst 35% too low, but no tested crystal had 4f in the core."}, "notes": ["The indices and the reflectance, at normal incidence, hold well below the gap and above the vibrations, and the polarisability is by Clausius and Mossotti's relation. A single permittivity is a mean over directions, and the single index and the reflectance follow from the mean electronic permittivity. The principal indices are listed lowest first, and the birefringence is their spread.", "Tensors have x along a and y in the plane of a and b, and a Born tensor is that of the atom at its site's listed position, with a row for each direction of the field.", "The structure's stability wasn't tested in HSE06.", "The remaining notes are on the crystal's structure and ground state.", "Ho is calculated as trivalent, with its 4f electrons held in the core, so their moment and levels are left out. Its PAW file is pslibrary's, regenerated with an added f projector that was set by agreement with VASP.", "The gap in r²SCAN+rVV10 is usually too narrow, but the 4f levels that are left out, above all Pr's and Tb's, can really lie inside a wide gap, and make the real one narrower still."], "values": {"electronic_permittivity": 4.36, "refractive_index": 2.09, "principal_refractive_indices": [1.963, 2.149, 2.149], "birefringence": 0.187, "reflectance_below_the_gap": 0.124, "electronic_polarisability_Å3_per_formula_unit": 13.4, "electronic_permittivity_tensor": [[4.62, 0, 0], [0, 4.62, 0], [0, 0, 3.85]], "born_charges_e": [{"site": "Rb", "mean": 1.3, "tensor": [[1.03, 0, 0], [0, 1.03, 0], [0, 0, 1.84]]}, {"site": "Ho", "mean": 3.44, "tensor": [[4.18, 0, 0], [0, 4.18, 0], [0, 0, 1.95]]}, {"site": "S", "mean": -2.37, "tensor": [[-2.61, 0, 0], [0, -2.61, 0], [0, 0, -1.89]]}]}, "structure": {"cell": {"a": 4.016, "c": 22.819}, "sites": [["Rb", "3a", 0, 0, 0], ["Ho", "3b", 0, 0, 0.5], ["S", "6c", 0, 0, 0.231]], "relaxed_in": "r²SCAN+rVV10", "starting_structure": "a measured one from the Crystallography Open Database"}, "ground_state": {"method": "r²SCAN+rVV10", "program": "our DFT code", "energy_above_hull_meV_per_atom": 0, "magnetic_order_without_4f_moments": "none"}, "run_times": {"this_property": ["Our DFT code, HSE06 single point (4 atoms, 32 k-points): 10 s on 16 vCPUs (AMD EPYC).", "Our DFT code, HSE06 DFPT permittivity and Born charges with their ground state (4 atoms, 32 k-points, 256-point k-mesh for the field's response in a reduced basis, 400-point k-mesh for the sum of the electric susceptibility, 3×3×3 k-mesh for the exact exchange in that response): 3.0 min on 32 vCPUs (AMD EPYC).", "Together these used 99 vCPU-minutes."]}}